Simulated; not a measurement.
{"formula": "NiRuSbO6", "space_group": "P-31c", "property": "refractive index and optical absorption", "method": {"name": "r²SCAN+U by independent particles, moved to HSE06's gap, without excitons, local fields, phonons or spin–orbit coupling", "program": "dft", "known_error": "We have no test on magnets, and in our tests on 54 other crystals with direct gaps over 1.2 eV, it missed the refractive index measured below the gap by 3% on average."}, "notes": ["Spin–orbit coupling, which is left out, may change the gap and this spectrum.", "The onsets share the error of HSE06's gap. In our tests on 44 magnetic insulators of 3d metals, HSE06 missed the measured gap, mostly an edge of absorption, by 0.7 eV on average, and was usually too wide.", "The remaining notes are on the crystal's structure and ground state.", "The magnetic orders were compared without spin–orbit coupling, which is strong on Ru, and can change which is lowest.", "r²SCAN+U can choose the wrong magnetic order, or give one to a crystal that really has none."], "caution": "Some of these results are doubtful; see the notes after them.", "structure": {"cell": {"a": 5.118, "c": 8.76}, "sites": [["Ni", "2b", 0, 0, 0], ["Ru", "2c", "1/3", "2/3", 0.25], ["Sb", "2d", "2/3", "1/3", 0.25], ["O", "12i", 0.0057, 0.3515, 0.1302]], "relaxed_in": "r²SCAN+U (U = 2.4 eV on Ni)", "starting_structure": "a calculated one from the Alexandria database"}, "values": {"refractive_index_at_long_wavelengths": 2.49, "electronic_permittivity": 6.18, "refractive_index_at_589_nm": 2.83, "refractive_index_at_589_nm_by_polarisation": {"across c": 2.92, "along c": 2.62}, "birefringence_at_long_wavelengths": 0.252, "birefringence_at_589_nm": 0.372, "abbe_number": null, "onset_of_direct_absorption_at_1_per_μm_eV": 2.33, "onset_above_band_gap_eV": 0.15, "onset_of_direct_absorption_at_10_per_μm_eV": 2.6, "direct_absorption_at_589_nm_per_μm": 0, "efficiency_of_an_ideal_solar_cell_0.5_μm_thick_by_direct_absorption_percent": 15.2}, "ground_state": {"method": "r²SCAN+U", "program": "dft", "energy_above_hull_meV_per_atom": 93, "magnetic_order": "antiferromagnetic"}, "notes_on_the_results": {"notes": ["Every transition is moved up by 1.22 eV, which makes the least direct gap 2.22 eV, as in HSE06. The band gap in HSE06 is 2.18 eV, and without phonons nothing is absorbed between the two.", "The transition across r²SCAN+U's least direct gap is forbidden or nearly so: its Kane energy 2|p|²/m is under 0.01 eV. The first transition at that point whose mean Kane energy is 1 eV or more lies 2.97 eV higher.", "Some polarisation reaches 1 per μm at 2.30 eV, and at 2.39 eV all of them do, a spread of 0.09 eV. By axis, it is first reached at 2.34 eV across c and 2.31 eV along c.", "Up to 9 eV, the mean ε₂, smoothed by 0.1 eV, has peaks of 6.9 at 2.9 eV and 7.3 at 7.4 eV.", "The mean index rises by 0.4958 from 656 to 486 nm, for an Abbe number of 3.7, which doesn't count, since the crystal absorbs at or near those wavelengths.", "Sunlight (AM1.5G) offers 10.9 mA/cm² above the band gap of 2.18 eV, of which a film 500 nm thick on a mirror, with no reflection at its front, absorbs 8.8. With only the radiative loss of a perfect absorber with that gap, a film's efficiency would be 15.2%. That is as uncertain as the absorption near the edge.", "The shift exceeds the gap that it corrects, so the strength of the absorption near the edge is uncertain. Where that absorption is strong, the index is uncertain too, even at long wavelengths. In a magnet one shift for all transitions is crude, and those within an ion's own shell, which colour many such crystals, are missing. Its magnetic order, with its orbitals, has less symmetry than the given structure, and so adds to any difference between polarisations. Domains, or warmth, would average that part out. If p, d or f levels of Sb form a band edge, spin–orbit coupling mixes them, which can brighten a weak or forbidden transition, though not one that parity forbids, and can shrink the spread between polarisations.", "The order of its spins splits polarisations that the given structure makes alike, so the spread of the onsets is unsure, and the birefringence may owe something to that order.", "HSE06 can hold up moments and open a false gap in a compound of a 4d or 5d metal that is really a metal, as many ruthenates and molybdates are.", "The remaining notes are on the crystal's structure and ground state.", "The crystal has moments on Ru, which has no U, and in our tests on such compounds the gap in r²SCAN+U was typically a third of HSE06's."]}, "run_times": {"this_property": ["HSE06 single point with band energies (36 atoms, 16 k-points, bands at 4 k-points, spin-polarised): 91 s on 16 vCPUs (AMD EPYC).", "r²SCAN+U single point with independent-particle optics (36 atoms, 90 k-points, 45-point k-mesh for the optics, 303 bands, k·p interpolation between the k-points, spin-polarised): 2.8 min on 16 vCPUs (AMD EPYC).", "r²SCAN+U single point with independent-particle optics (36 atoms, 90 k-points, 1 k-point for the optics, 84 empty bands, spin-polarised): 70 s on 16 vCPUs (AMD EPYC).", "Together these used 88 vCPU-minutes."]}}